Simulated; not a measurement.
{"formula": "NaZn(CO3)(OH)", "space_group": "Pc", "property": "phonon spectrum", "method": {"name": "harmonic phonons by finite displacements in r²SCAN", "program": "The DFT code for the forces and phonopy 4.13 for the dynamical matrices, with our own scripts for the force constants, their interpolation and the sums", "known_error": "In our tests of r²SCAN on insulators without moments, the highest optical frequency at Γ, without any longitudinal shift, was typically 1.3% from the measured one (91 crystals) and the entropy at 298 K 1.2% (62), with nine in ten within about 6 and 4%, but one soft polar mode was 30% too low. Those tests had phonopy's usual interpolation, and not this one, which hasn't been tested against measurement. It's least sure for the softest sound waves, which it can make too stiff or too soft, and so for the displacements, above all in layers, chains or molecules."}, "notes": ["The force constants are from frozen waves at 12 distinct wavevectors, on a superlattice that is at least 10 Å across.", "The LO–TO splitting is from Born charges and ε∞ found by perturbation theory with r²SCAN.", "The optical frequencies at Γ are without the shift of the longitudinal modes.", "The sums over the modes are given whether or not the crystal survives to each temperature, and leave out anharmonicity and thermal expansion.", "An instability between the calculated wavevectors could be missed, as could a weak one to a uniform strain.", "The Debye temperature is that of a Debye spectrum with the same mean frequency, and can lie far from the usual one, which rests on the sound waves.", "Wavevectors q are in the reciprocal axes of the conventional cell.", "The remaining notes are on the crystal's structure and ground state.", "The gap in r²SCAN is typically 20 to 30% too narrow, by our tests."], "values": {"has_imaginary_modes": false, "highest_frequency_cm-1": 3417, "optical_frequencies_at_gamma_cm-1": [58, 71, 101, 102, 107, 120, 122, 133, 143, 143, 158, 170, 187, 196, 198, 205, 215, 243, 279, 287, 319, 328, 343, 423, 430, 539, 541, 709, 716, 726, 732, 830, 831, 886, 887, 1033, 1034, 1082, 1088, 1419, 1471, 1485, 1526, 3361, 3388], "highest_longitudinal_frequency_at_gamma_cm-1": 3417, "frequencies_at_zone_boundary_cm-1": {"q = (0, 0, 1/2)": [32, 32, 55, 55, 91, 91, 104, 104, 119, 119, 139, 139, 152, 152, 174, 174, 200, 200, 212, 212, 271, 271, 333, 333, 345, 345, 427, 427, 540, 540, 713, 713, 730, 730, 831, 831, 887, 887, 1034, 1034, 1085, 1085, 1469, 1469, 1528, 1528, 3387, 3387], "q = (0, 1/2, 0)": [44, 61, 74, 75, 95, 103, 109, 111, 123, 128, 136, 138, 159, 167, 170, 181, 188, 196, 209, 222, 255, 273, 302, 312, 332, 350, 427, 432, 540, 540, 715, 722, 727, 728, 829, 830, 895, 899, 1034, 1038, 1082, 1089, 1418, 1490, 1519, 1549, 3367, 3410], "q = (0, 1/2, 1/2)": [58, 58, 71, 71, 91, 91, 109, 109, 122, 122, 146, 146, 158, 158, 178, 178, 188, 188, 217, 217, 275, 275, 300, 300, 341, 341, 430, 430, 540, 540, 716, 716, 731, 731, 830, 830, 897, 897, 1035, 1035, 1085, 1085, 1440, 1440, 1545, 1545, 3388, 3388], "q = (1/2, 1/2, 0)": [69, 78, 100, 101, 106, 115, 121, 130, 163, 163, 169, 173, 178, 186, 206, 212, 213, 228, 236, 258, 263, 271, 288, 300, 320, 324, 461, 466, 570, 579, 712, 715, 724, 725, 840, 842, 891, 894, 1060, 1067, 1085, 1091, 1384, 1427, 1460, 1476, 3359, 3360], "q = (1/2, 0, 0)": [74, 93, 100, 107, 113, 118, 128, 139, 158, 168, 170, 175, 184, 196, 204, 207, 210, 227, 237, 249, 261, 266, 277, 300, 323, 325, 460, 464, 571, 574, 710, 713, 724, 725, 844, 847, 887, 890, 1063, 1069, 1091, 1092, 1386, 1422, 1458, 1459, 3359, 3362], "q = (1/2, 0, 1/2)": [85, 85, 109, 109, 118, 118, 131, 131, 164, 164, 171, 171, 179, 179, 209, 209, 219, 219, 246, 246, 266, 266, 289, 289, 323, 323, 462, 462, 572, 572, 711, 711, 725, 725, 846, 846, 889, 889, 1066, 1066, 1091, 1091, 1404, 1404, 1459, 1459, 3360, 3360], "q = (1/2, 1/2, 1/2)": [89, 89, 99, 99, 105, 105, 118, 118, 166, 166, 178, 178, 181, 181, 199, 199, 221, 221, 248, 248, 277, 277, 284, 284, 325, 325, 464, 464, 575, 575, 712, 712, 725, 725, 841, 841, 893, 893, 1063, 1063, 1088, 1088, 1405, 1405, 1470, 1470, 3360, 3360]}, "dispersion_cm-1": {"(ζ, 0, 0)": {"ζ = 0": [0, 0, 0, 58, 72, 101, 103, 107, 122, 129, 140, 143, 147, 158, 179, 187, 198, 201, 215, 237, 243, 280, 287, 319, 328, 343, 425, 430, 541, 570, 710, 716, 726, 732, 831, 839, 886, 889, 1033, 1058, 1082, 1088, 1421, 1471, 1490, 1526, 3372, 3388], "ζ = 1/4": [49, 61, 83, 108, 111, 118, 121, 122, 142, 143, 150, 163, 178, 181, 189, 195, 202, 206, 232, 239, 252, 274, 275, 308, 325, 334, 437, 437, 565, 577, 710, 715, 725, 728, 840, 843, 888, 888, 1053, 1064, 1084, 1090, 1403, 1451, 1474, 1484, 3366, 3371], "ζ = 1/2": [74, 93, 100, 107, 113, 118, 128, 139, 158, 168, 170, 175, 184, 196, 204, 207, 210, 227, 237, 249, 261, 266, 277, 300, 323, 325, 460, 464, 571, 574, 710, 713, 724, 725, 844, 847, 887, 890, 1063, 1069, 1091, 1092, 1386, 1422, 1458, 1459, 3359, 3362]}, "(0, ζ, 0)": {"ζ = 0": [0, 0, 0, 58, 71, 101, 102, 107, 120, 126, 133, 143, 144, 158, 170, 189, 196, 205, 215, 243, 243, 279, 303, 326, 343, 346, 423, 433, 539, 541, 709, 723, 726, 732, 830, 831, 887, 899, 1034, 1037, 1082, 1088, 1419, 1485, 1519, 1560, 3361, 3417], "ζ = 1/4*": [31, 44, 64, 67, 83, 99, 104, 112, 114, 125, 138, 140, 150, 163, 172, 181, 196, 201, 210, 229, 257, 276, 299, 320, 336, 349, 425, 432, 539, 541, 712, 722, 726, 730, 830, 831, 891, 899, 1034, 1038, 1082, 1088, 1419, 1499, 1507, 1555, 3364, 3413], "ζ = 1/2": [44, 61, 74, 75, 95, 103, 109, 111, 123, 128, 136, 138, 159, 167, 170, 181, 188, 196, 209, 222, 255, 273, 302, 312, 332, 350, 427, 432, 540, 540, 715, 722, 727, 728, 829, 830, 895, 899, 1034, 1038, 1082, 1089, 1418, 1490, 1519, 1549, 3367, 3410]}, "(0, 0, ζ)": {"ζ = 0": [0, 0, 0, 58, 76, 101, 103, 107, 120, 122, 141, 143, 150, 158, 172, 187, 197, 198, 212, 215, 261, 287, 319, 328, 342, 356, 424, 430, 540, 541, 709, 716, 728, 732, 830, 831, 886, 887, 1033, 1035, 1082, 1088, 1468, 1471, 1526, 1529, 3385, 3388], "ζ = 1/4*": [18, 25, 50, 53, 72, 101, 101, 107, 120, 121, 139, 144, 152, 153, 171, 183, 198, 199, 212, 214, 264, 281, 325, 334, 340, 353, 425, 429, 540, 540, 710, 715, 729, 731, 830, 831, 886, 887, 1033, 1035, 1082, 1087, 1468, 1470, 1526, 1529, 3386, 3388], "ζ = 1/2": [32, 32, 55, 55, 91, 91, 104, 104, 119, 119, 139, 139, 152, 152, 174, 174, 200, 200, 212, 212, 271, 271, 333, 333, 345, 345, 427, 427, 540, 540, 713, 713, 730, 730, 831, 831, 887, 887, 1034, 1034, 1085, 1085, 1469, 1469, 1528, 1528, 3387, 3387]}}, "density_of_states": {"bin_width_cm-1": 200, "percent_of_modes": [34, 21, 8, 8, 8, 8, 1, 8, 0, 0, 0, 0, 0, 0, 0, 0, 4, 0]}, "mean_frequency_cm-1": 625, "mean_frequency_by_element_cm-1": {"Na": 168, "Zn": 181, "H": 1689, "C": 1003, "O": 489}, "debye_temperature_of_the_mean_frequency_K": 1198, "widest_gap_cm-1": 1798, "branch_groups": [{"branches": 26, "range_cm-1": [0, 356], "kinetic_energy_percent": {"O": 51, "Na": 23, "Zn": 21}}, {"branches": 2, "range_cm-1": [423, 466], "kinetic_energy_percent": {"O": 78, "Zn": 16}}, {"branches": 2, "range_cm-1": [539, 579], "kinetic_energy_percent": {"O": 82, "Zn": 12}}, {"branches": 4, "range_cm-1": [709, 732], "kinetic_energy_percent": {"O": 92}}, {"branches": 2, "range_cm-1": [829, 847], "kinetic_energy_percent": {"C": 69, "O": 19, "H": 12}}, {"branches": 2, "range_cm-1": [886, 899], "kinetic_energy_percent": {"H": 81, "C": 10}}, {"branches": 2, "range_cm-1": [1033, 1069], "kinetic_energy_percent": {"H": 77, "O": 22}}, {"branches": 2, "range_cm-1": [1081, 1092], "kinetic_energy_percent": {"O": 85, "H": 15}}, {"branches": 4, "range_cm-1": [1384, 1560], "kinetic_energy_percent": {"C": 73, "O": 27}}, {"branches": 2, "range_cm-1": [3358, 3417], "kinetic_energy_percent": {"H": 94}}], "zero_point_energy_meV_per_atom": 116.1, "vibrational_free_energy_meV_per_atom": {"50 K": 116, "100 K": 114, "200 K": 105, "298 K": 89, "600 K": 10, "1000 K": -143}, "vibrational_entropy_J_per_K_mol_atoms": {"50 K": 1.5, "100 K": 5.4, "200 K": 12.7, "298 K": 18.4, "600 K": 31.0, "1000 K": 42.0}, "isochoric_heat_capacity_J_per_K_mol_atoms": {"50 K": 3.4, "100 K": 8.1, "200 K": 12.9, "298 K": 15.7, "600 K": 20.3, "1000 K": 22.5}, "isochoric_specific_heat_at_298_K_J_per_g_K": 0.757, "mean_on_site_force_constant_N_per_m": {"Na": 43, "Zn": 198, "H": 247, "C": 891, "O": 391}, "rms_displacement_along_one_axis_at_298_K_Å": {"Na": 0.137, "Zn": 0.108, "H": 0.156, "C": 0.103, "O": 0.119}, "rms_displacement_along_one_axis_at_0_K_Å": {"Na": 0.071, "Zn": 0.047, "H": 0.126, "C": 0.055, "O": 0.065}, "rms_displacement_by_axis_at_298_K_Å": {"Na": {"a": 0.142, "b": 0.125, "c": 0.148}, "Zn": {"a": 0.102, "b": 0.107, "c": 0.114}, "H": {"a": 0.167, "b": 0.157, "c": 0.143}, "C": {"a": 0.113, "b": 0.1, "c": 0.094}, "O": {"a": 0.137, "b": 0.111, "c": 0.108}}}, "structure": {"cell": {"a": 3.36, "b": 5.452, "c": 9.245, "beta": 98.29}, "sites": [["Na", "2a", 0, 0.1647, 0], ["Zn", "2a", 0.4215, 0.3421, 0.3855], ["H", "2a", 0.8173, 0.0871, 0.2593], ["C", "2a", 0.4619, 0.2862, 0.6756], ["O", "2a", 0.3901, 0.4725, 0.5891], ["O", "2a", 0.4553, 0.313, 0.8143], ["O", "2a", 0.5397, 0.0774, 0.6235], ["O", "2a", 0.907, 0.1859, 0.3466]], "relaxed_in": "r²SCAN", "starting_structure": "a calculated one from the Open Quantum Materials Database"}, "ground_state": {"method": "r²SCAN", "program": "dft", "energy_above_hull_meV_per_atom": 0, "magnetic_order": "none"}, "notes_on_the_results": {"notes": ["For the interpolation, each force constant, apart from the dipoles' part, which is summed by Ewald's method, is shared among its pair's periodic images, with weights that fall as the seventh power of their distance, and the shares are then adjusted to meet Born and Huang's conditions of rotational invariance and zero stress. That leaves the modes at the superlattice's own wavevectors as they were calculated.", "The zone's boundary is listed only where a wave doubles the cell. The softest mode there has 44% of its kinetic energy on Zn, 35% on O and 15% on Na, and moves the atoms mostly along a.", "The dispersion's lines are in the reciprocal axes of the conventional cell, and run from Γ up to the wave that doubles the primitive cell. A point with * is interpolated, which is least sure for the lowest branches, and can make a real mode imaginary, or an imaginary one real. At ζ = 0 the longitudinal modes have their shift for that direction."]}, "run_times": {"this_property": ["r²SCAN single point (16 atoms, 128 k-points): 29 s on 4 vCPUs (Intel Xeon).", "r²SCAN single point, 312 runs: from 6 s (16 atoms, 128 k-points) to 59 s (64 atoms, 32 k-points) on 16 vCPUs, summing to 93 min.", "r²SCAN DFPT permittivity and Born charges with their ground state (16 atoms, 60 k-points, further k-points of its own for the field's response): 12 s on 16 vCPUs (AMD EPYC).", "phonopy, phonon spectrum and thermal properties from given force constants (16 atoms): 3 s on 4 vCPUs (AMD EPYC).", "phonopy, phonon spectrum and thermal properties from given force constants (16 atoms): 43 s on 1 vCPU (Intel Xeon).", "phonopy, phonon density of states from given force constants (16 atoms): 15 s on 1 vCPU (Intel Xeon).", "phonopy, phonon dispersion from given force constants (16 atoms): 1 s on 1 vCPU (Intel Xeon).", "Together these used 25 vCPU-hours."]}}